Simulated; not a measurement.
{"formula": "TiRhBi", "space_group": "F-43m", "property": "band gap's change with temperature", "method": {"name": "the non-adiabatic theory of Allen, Heine and Cardona, with r²SCAN's electrons and harmonic phonons from displaced atoms in a supercell, and a learned potential's thermal expansion", "program": "VASP 6.6.1, with our DFT code for the Born charges, the electronic permittivity and the expansion's effect on the gap; UPET 0.3.1 for the learned potentials; phonopy 4.13.0 to test the phonons; and our own scripts for the force constants, the longest polar waves, Fröhlich's estimate and the expansion", "known_error": "In our tests on tetrahedral group IV, III–V and II–VI semiconductors, 12 slopes near 300 K were typically 12% off measurement, mostly too gentle, and 15 zero-point shifts 40% off (most against the values in Miglio et al., arXiv:2011.12765), mostly too large in size, but other crystals may err far more: in LiH the method missed nearly all of the gap's measured fall from 0 to 300 K."}, "notes": ["Each shift, and each change of the cell, is from the static crystal, whose atoms are at rest. A band edge's shift is positive upward in energy. The edges' wave vectors are the ground state's, and a real or warm crystal may order its valleys otherwise. Excitons, spin–orbit coupling and the phonons' anharmonicity are left out.", "The thermal expansion is by the quasi-harmonic approximation to first order, in the learned potential PET-OMAD, on a structure that the potential relaxed and DFT didn't. Its strains are put on the cell that is given, and DFT gives their effect on the gap.", "Such potentials' expansions are typically 10 to 20% off measurement, and sometimes far more.", "The phonons were calculated in one supercell, of 48 atoms and with one wave vector for its electrons, and interpolated to a mesh of 28×28×28, with a correction for longer polar waves.", "The interpolation has the atoms' dipoles but not their quadrupoles, which overstates the piezoelectric coupling to sound, and can steepen the gap's fall by a few hundredths of a meV/K.", "With Bi, spin–orbit coupling can change an edge and its shift.", "Fröhlich's binding, αħω, is what the field of the polar phonons alone would give a carrier at its band edge, and is only for comparison. Its mass is the square of the mean of √m over directions and over the edge's bands, a polar phonon's energy from the edge.", "The gap at 300 K is the ground state's gap without spin–orbit coupling plus the shift, so it has that gap's error."], "caution": "The crystal's structure or ground state is in some doubt; see the notes after the results.", "values": {"slope_at_300_K_meV_per_K": -0.26, "zero_point_shift_meV": -37, "shift_at_300_K_meV": -94, "change_from_0_to_300_K_meV": -57, "band_gap_at_300_K_in_r²SCAN_eV": 0.82, "by_vibrations_at_a_fixed_lattice": {"slope_at_300_K_meV_per_K": -0.24, "zero_point_shift_meV": -35, "shift_at_300_K_meV": -87}, "by_thermal_expansion": {"slope_at_300_K_meV_per_K": -0.02, "zero_point_shift_meV": -2, "shift_at_300_K_meV": -6}, "valence_edge_at_a_fixed_lattice": {"at": "Γ", "slope_at_300_K_meV_per_K": 0.1, "zero_point_shift_meV": 17, "shift_at_300_K_meV": 38}, "conduction_edge_at_a_fixed_lattice": {"at": "X", "slope_at_300_K_meV_per_K": -0.14, "zero_point_shift_meV": -18, "shift_at_300_K_meV": -50}, "frohlich_coupling": {"hole": 0.32, "electron": 0.29}, "frohlich_binding_meV": {"hole": 10, "electron": 9}, "frohlich_mass_m_e": {"hole": 0.94, "electron": 0.76}, "mean_electronic_permittivity": 19.9, "mean_static_permittivity": 28.9, "mean_polar_phonon_meV": 31, "mean_phonon_meV": 20, "rms_displacement_along_one_axis_pm": {"Ti": {"0 K": 4.3, "300 K": 7.6}, "Rh": {"0 K": 3.5, "300 K": 7.6}, "Bi": {"0 K": 3.0, "300 K": 7.4}}, "volume_change_in_a_learned_potential_percent": {"0 K": 0.32, "300 K": 0.83}}, "structure": {"cell": {"a": 6.231}, "sites": [["Ti", "4a", 0, 0, 0], ["Rh", "4c", 0.25, 0.25, 0.25], ["Bi", "4b", 0.5, 0.5, 0.5]], "relaxed_in": "r²SCAN", "starting_structure": "a calculated one from the Open Quantum Materials Database"}, "ground_state": {"method": "r²SCAN", "program": "our DFT code", "energy_above_hull_meV_per_atom": 0, "band_gap_eV": 0.91, "band_gap_with_spin_orbit_eV": 0.87, "magnetic_order": "none"}, "notes_on_the_results": {"notes": ["A second learned potential, PET-MAD, gives its own expansion, likewise of a structure that it relaxed, which moves the gap by −3 meV at 0 K and −8 meV at 300 K, with a slope of −0.023 meV/K.", "Halving that mesh moves the shifts at 0 and 300 K by 1 and 0 meV, and the slope by 0.01 meV/K.", "In VASP's runs for the vibrations, the gap between the wave vectors of the ground state's edges is 0.92 eV before any shift.", "The remaining notes are on the crystal's structure and ground state.", "Spin–orbit coupling narrows the gap in r²SCAN little, if at all. In our tests on such compounds of Pb, Bi or Po, that gap was typically 20 to 30% narrower than HSE06's, which may itself be too wide."]}, "run_times": {"this_property": ["Our DFT code, r²SCAN single point, 8 runs (3 atoms): from 4 s (6×6×6 k-mesh) to 5 s (9×9×9 k-mesh) on 4 vCPUs (AMD EPYC), summing to 39 s.", "Our DFT code, r²SCAN DFPT permittivity and Born charges with their ground state (3 atoms, 6×6×6 k-mesh, further k-points of its own for the field's response): 9 s on 4 vCPUs (AMD EPYC).", "The learned potential PET-OMAD, relaxation, and quasi-harmonic phonons in supercells (3-atom unit cell): 41 s on 4 vCPUs (AMD EPYC).", "Our DFT code, r²SCAN single point with band energies, 8 runs (3 atoms, 7×7×7 k-mesh): from 5 s (bands at 34 k-points) to 5 s (bands at 7 k-points) on 4 vCPUs (AMD EPYC), summing to 40 s.", "The learned potential PET-MAD, relaxation, and quasi-harmonic phonons in supercells (3-atom unit cell): 49 s on 4 vCPUs (AMD EPYC)."]}}